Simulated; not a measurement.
{"formula": "VNi6", "space_group": "R-3m", "property": "Bader charges", "method": {"name": "r²SCAN, with Bader's analysis of the density", "program": "our DFT code", "known_error": "In our tests on over 100 crystals, our DFT code's and VASP's mean charges of an element differed by 0.01 e in the median, and by about 0.3 e at most, in perchlorates, where our DFT code's match a calculation with all the electrons."}, "notes": ["Sites are numbered by element in the order of the structure's list, and are given only where an element's atoms differ by 0.05 e or more.", "A Bader charge is not an oxidation state: in a salt it's usually smaller, and in an alloy it also counts how the atoms share the space.", "Our own script averages the atoms' charges, and gives any maximum of the density on a bond between two like atoms of a non-metal or metalloid to those atoms.", "Electrons between the atoms, as in an electride, count as an atom's unless the density has a maximum there."], "structure": {"cell": {"a": 3.933, "c": 16.836}, "sites": [["V", "3a", 0, 0, 0], ["Ni", "6c", 0, 0, 0.142], ["Ni", "6c", 0, 0, 0.2876], ["Ni", "6c", 0, 0, 0.431]], "relaxed_in": "r²SCAN", "starting_structure": "a calculated one from the Alexandria database"}, "values": {"mean_charges_e": {"V": 1.16, "Ni": -0.19}, "charges_of_unlike_sites_e": {"Ni1": -0.12, "Ni2": -0.32, "Ni3": -0.14}, "mean_basin_volumes_Å3": {"V": 9.0, "Ni": 11.0}}, "ground_state": {"method": "r²SCAN", "program": "our DFT code", "energy_above_hull_meV_per_atom": 117, "magnetic_order": "none"}, "run_times": {"this_property": ["Our DFT code, r²SCAN single point with Bader charges (7 atoms, 1,323 k-points): 22 s on 4 vCPUs (AMD EPYC)."]}}